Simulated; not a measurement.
{"fragment": "AlHF2", "formula": "AlHF2", "face": "RuAl(100)", "about": "Part of a network of reactions for the thermal atomic layer deposition of RuAl on itself. The slab was cut from the crystal at rev-vdW-DF2's lattice (a = 2.993 Å), and is 8.8 Å thick, with its lowest 57% of atoms held and Al outermost. In rev-vdW-DF2 it had the lowest surface energy of 8 endings of 5 low-index faces that aren't polar, each in its smallest cell, at chemical potentials midway between those of the film's equilibria with its two neighbouring solids. In rev-vdW-DF2's tests of this slab with Cl, CO and an adatom, a finer k-mesh than the energies' moved an energy of adsorption by up to 0.02 eV (0.9%), a wider cell (where the site was the same) by 0.02 eV (0.9%), and more held layers by 0.02 eV (1.2%), where the percentages are of those energies' mean size.", "method": "Plane-wave PAW DFT. rev-vdW-DF2 made the structures and vibrations, from starts that learned potentials proposed, and r²SCAN+rVV10, optB88-vdW and RPBE are single points on those structures. optB88-vdW is close kin to rev-vdW-DF2, so their agreement shows little, and RPBE has no dispersion, so it binds large fragments too weakly. A star marks what is adsorbed. Each fragment is alone in its cell on a clean face, where a film that grows is crowded and rough. Energies are electronic, with no zero-point energy unless they say so. The slab is Al48Ru36, with its lowest 48 atoms held, in a cell of 1.07 nm² by 25 Å, with a dipole correction. Its k-mesh is 2×2 shifted for structures and 3×3 for energies, which are extrapolated from a Gaussian smearing of 0.2 eV. Each energy had a search for lower electronic states. rev-vdW-DF2's also tested for a magnet, and the other methods have spin only where it found one. Free molecules and solids were relaxed in rev-vdW-DF2 too, in cells and meshes of their own, and each method has one cutoff for them and the slab. Atoms count as bonded within 1.22 times the sum of their covalent radii plus 0.1 Å, and hollows of different stacking aren't told apart. Wavenumbers are with the slab held still, so by the reduced mass the stretch of a bond to one of its atoms is too low, by up to about half where that atom is much the lighter.", "search": "The learned potential PET-MAD relaxed 112 starts, which were made by docking it at random sites. It then tried 64 changes to the lowest. Another learned potential relaxed 144 more starts. DFT relaxed 3 of the proposed structures.", "known_errors": ["Against 9 binding energies of H, O and small molecules on Ru, Rh and Ir, derived from measurements, the mean absolute error was 0.33 eV (29% of the mean size) in rev-vdW-DF2, 0.49 (43%) in r²SCAN+rVV10, 0.33 (29%) in optB88-vdW and 0.29 (25%) in RPBE. In rev-vdW-DF2, all of them were too strong. RPBE's error is mostly that of NH₃ and two alkanes, which it binds too weakly or not at all. In rev-vdW-DF2, 7 differences between them of over 0.2 eV (0.61 on average) were 25% off, and 100% had the right sign. So rev-vdW-DF2 missed our pass mark (0.2 eV and 25%, with differences under 50% off and 85% right in sign). Trends between faces are barely tested. No measured case had a halogen, a precursor or a large ligand, or was on Mo or a compound.", "In all 26 whole reactions that were checked against tabulated enthalpies (of metal halides, carbonyls and RuO₄), all four methods put the way from the gaseous precursor to the film too far uphill, by a mean 1.6 to 1.9 eV a molecule (47% to 57% of the mean size). Their spread doesn't show this error, and how it's shared among the steps is unknown.", "A random 75 early fragments were searched again, about three times as hard and from another seed. In rev-vdW-DF2 that found a state over 0.1 eV lower (3% of a mean formation energy) in 6 of them, by at most 0.8 eV. The larger ones among them had had about 50 to 65 starts on PET-MAD, where later ones have 112."], "first_starts_that_became_something_else_on_PET-MAD": {"AlF2* + H*": 17}, "adsorption_energy_eV": {"reaction": "AlHF2(g) → AlHF2*", "rev-vdW-DF2": -2.43, "r²SCAN+rVV10": -2.74, "optB88-vdW": -2.48, "RPBE": -1.87, "range": "0.87 eV, 37% of their mean size (0.31 eV without RPBE)", "signs": "agree"}, "formation_energy_eV": {"reaction": "Al(solid) + 2 HF(g) → AlHF2* + 0.5 H2(g)", "rev-vdW-DF2": -4.64, "r²SCAN+rVV10": -4.91, "optB88-vdW": -4.97, "RPBE": -3.95, "range": "1.02 eV, 22% of their mean size (0.33 eV without RPBE)", "signs": "agree"}, "desorption": {"about": "Whole, by detailed balance with an ideal gas, assuming that every collision sticks with no barrier, on 15 sites a nm². It may react sooner. The adsorbate's atoms vibrate harmonically on a rigid slab, with imaginary modes and those under 50 cm⁻¹ raised to that, which understates the entropy of what is loosely bound.", "°C": [200, 300, 400], "rev-vdW-DF2_zero_point_change_on_adsorbing_eV": 0.03, "free_energy_of_adsorption_at_10_Pa_eV": {"rev-vdW-DF2": [-1.08, -0.81, -0.54], "r²SCAN+rVV10": [-1.39, -1.12, -0.85], "optB88-vdW": [-1.13, -0.86, -0.59], "RPBE": [-0.51, -0.24, 0.02]}, "log10_rate_constant_per_s": {"rev-vdW-DF2": [-7.5, -3.1, -0.1], "r²SCAN+rVV10": [-10.8, -5.9, -2.4], "optB88-vdW": [-8.0, -3.6, -0.5], "RPBE": [-1.5, 1.8, 4.1], "range": [9.3, 7.7, 6.5], "range_without_RPBE": [3.3, 2.8, 2.3]}}, "in_rev-vdW-DF2": {"bonded": "Al to 4 Al and 1 Ru; F to 1 Al (×2)", "bonds_to_the_slab_Å": {"Al1–Ru(s)": [2.58], "Al1–Al(s)": [2.69, 2.69, 2.93, 2.93], "F2–Al(s)": [1.88], "F3–Al(s)": [1.88]}, "own_bonds_Å": {"Al1–F2": 1.84, "Al1–F3": 1.84, "Al1–H4": 1.6}, "bader_charge_e": -0.45, "bader_charges_e": {"Al1": 2.17, "F2": -0.96, "F3": -0.96, "H4": -0.72}, "work_function_eV": {"clean": 3.36, "with_it": 3.93}, "d_band_centre_of_the_bonded_atoms_when_clean_eV": -1.24, "largest_move_of_a_slab_atom_Å": 0.42, "wavenumbers_cm-1": "134 143 161 224 262 309 330 486 489 542 605 1839", "poses_and_their_eV_above_it_on_the_structures_mesh": [["Al to 4 Al and 1 Ru; F to 1 Al (×2)", 0.0], ["Al to 4 Al and 1 Ru; F to 1 Al; H to 1 Al", 0.09], ["Al to 4 Al and 1 Ru; F to 1 Al (×2); H to 1 Al", 0.2]], "structure_Å": "Al1 0.00 0.00 1.73; F2 -0.47 1.76 1.99; F3 1.80 0.25 1.99; H4 -0.57 -0.86 2.95; Ru(s) -0.08 -0.13 -0.84; Al(s) -2.30 -0.59 0.01; Al(s) 0.34 -2.35 0.01; Al(s) 2.15 0.31 0.14; Al(s) -0.54 2.11 0.14"}, "run_times": ["a search for a fragment's poses with the learned potential PET-MAD (88 atoms): 366 s on 16 vCPUs (AMD EPYC).", "relaxations with a learned potential, and not DFT (88 atoms): 17 s on one shared H100.", "rev-vdW-DF2 relaxation of a slab, 4 runs (84 to 88 atoms): 28 to 65 s each on 16 vCPUs (AMD EPYC, Intel Xeon).", "rev-vdW-DF2 single point on a slab, with a search for lower electronic states, 4 runs (84 to 88 atoms): 19 to 742 s each on 16 vCPUs (AMD EPYC, Intel Xeon).", "r²SCAN+rVV10 single point on a slab, with a search for lower electronic states, 2 runs (84 to 88 atoms): 89 to 92 s each on 16 vCPUs (AMD EPYC).", "optB88-vdW single point on a slab, with a search for lower electronic states, 2 runs (84 to 88 atoms): 39 to 42 s each on 16 vCPUs (AMD EPYC).", "RPBE single point on a slab, with a search for lower electronic states, 2 runs (84 to 88 atoms): 21 to 94 s each on 16 vCPUs (AMD EPYC, Intel Xeon).", "rev-vdW-DF2 force constants of an adsorbate by finite differences in the DFT code (88 atoms): 793 s on 16 vCPUs (AMD EPYC)."]}